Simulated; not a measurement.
{"formula": "Sr2Au4Zn5", "space_group": "Fmmm", "property": "Mössbauer parameters", "of": {"nucleus": "197Au"}, "method": {"name": "r²SCAN", "program": "dft", "known_error": "Those of linear gold(I) were 11 to 38% too small, and those of square-planar gold(III) up to 1.9 mm/s off, most of all where the measured one is near zero."}, "notes": ["Spin–orbit coupling is left out, which can move the gradients at and beside Au. In our tests it moved some heavy elements' by next to nothing, and Bi's in Bi₂Se₃ by over half.", "The line was fitted to shifts from −1.47 to +2.45 mm/s, so one outside that range may be further off."], "values": {"sites": {"Au": {"isomer_shift_mm_per_s": null, "quadrupole_splitting_mm_per_s": -1.42, "Vzz_1e21_V_per_m2": -13.4, "asymmetry": 0.09, "Vzz_axis": "at 33° to its shortest bond (to Zn)"}}}, "structure": {"cell": {"a": 5.64, "b": 9.938, "c": 16.239}, "sites": [["Sr", "8i", 0, 0, 0.3554], ["Au", "16m", 0, 0.1576, 0.1287], ["Zn", "4a", 0, 0, 0], ["Zn", "8e", 0.25, 0.25, 0], ["Zn", "8f", 0.25, 0.25, 0.25]], "relaxed_in": "r²SCAN", "starting_structure": "a calculated one from the Alexandria database"}, "ground_state": {"method": "r²SCAN", "program": "dft", "energy_above_hull_meV_per_atom": 28, "magnetic_order": "none"}, "notes_on_the_results": {"notes": ["The parameters are for atoms at rest. Velocities are for the γ ray of 77.3 keV. The splitting has the sign of eQVzz, for the ground level's tabulated quadrupole moment Q of +547 mb (Stone, IAEA, INDC(NDS)-0833, 2021).", "At Au the isomer shift comes out as +4.30 mm/s.", "By Löwdin's projections in the DFT code, Au's d orbitals hold 9.74 electrons, and dxy + dx²−y² − (dxz + dyz)/2 − dz² is +0.02, with z along the axis of Vzz. These counts move charge from anions to cations, so they compare only between sites with like neighbours, and to about 0.03 electron. A positive imbalance makes Vzz more positive, but uneven p orbitals, which aren't counted, often outweigh it.", "The isomer shift is against a source in Pt, from the density at the nucleus by a straight line that is fitted to the measured shifts of 12 sites. It misses those by nearly a fifth of their range, so the shift isn't given as a value."]}, "run_times": {"this_property": ["r²SCAN single point with electric field gradients (11 atoms, 960 k-points): 79 s on 4 vCPUs (Intel Xeon).", "r²SCAN single point with electric field gradients on a coarser k-mesh as a check (11 atoms, 405 k-points): 55 s on 4 vCPUs (Intel Xeon).", "r²SCAN single point (11 atoms, 405 k-points): 48 s on 4 vCPUs (AMD EPYC).", "Together these used 12 vCPU-minutes."]}}